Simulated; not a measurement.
{"formula": "Ca4MgGa2", "space_group": "R-3m", "property": "Bader charges", "method": {"name": "r²SCAN, with Bader's analysis of the density", "program": "our DFT code", "known_error": "In our tests on over 100 crystals, our DFT code's and VASP's mean charges of an element differed by 0.01 e in the median, and by about 0.3 e at most, in perchlorates, where our DFT code's match a calculation with all the electrons."}, "notes": ["A Bader charge is not an oxidation state: in a salt it's usually smaller, and in an alloy it also counts how the atoms share the space.", "Our own script averages the atoms' charges, and gives any maximum of the density on a bond between two like atoms of a non-metal or metalloid to those atoms.", "Electrons between the atoms, as in an electride, count as an atom's unless the density has a maximum there."], "values": {"mean_charges_e": {"Ca": 1.25, "Mg": 0.33, "Ga": -2.67}, "mean_basin_volumes_Å3": {"Ca": 17.5, "Mg": 20.9, "Ga": 54.8}}, "structure": {"cell": {"a": 5.225, "c": 25.456}, "sites": [["Ca", "6c", 0, 0, 0.1294], ["Ca", "6c", 0, 0, 0.3819], ["Mg", "3a", 0, 0, 0], ["Ga", "6c", 0, 0, 0.2563]], "relaxed_in": "r²SCAN", "starting_structure": "a calculated one from the Alexandria database"}, "ground_state": {"method": "r²SCAN", "program": "our DFT code", "energy_above_hull_meV_per_atom": 50, "magnetic_order": "none"}, "run_times": {"this_property": ["Our DFT code, r²SCAN single point with Bader charges (7 atoms, 500 k-points): 14 s on 4 vCPUs (AMD EPYC)."]}}